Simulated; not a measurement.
{"material": "amorphous SiO₂/largely crystalline HfO₂ with an oxide layer of 75% Li and 25% Al", "family": "dipole layers between amorphous silica and largely crystalline hafnia", "design": {"dopant": "Al", "codopant": "Li", "share": 75}, "added_cations_1e14_per_cm2": {"Al": 1.81, "Li": 5.44}, "method": "Learned potentials made this structure. NEP89 quenched the two films, and PET-MAD relaxed them, and then, with every mass set to 25 u, melted the middle of the stack at 5000 K, held it at 3200 K for 4.5 ps, cooled it to 1400 K in 9 ps and then to 100 K, and relaxed it. r²SCAN at 500 eV (PAW, Γ point, dipole correction) then relaxed it for up to 12 steps, towards 0.12 eV/Å. Atoms tagged 0 stayed where the potentials put them, and those tagged 2 moved as one body. The undoped stacks' and crystalline oxides' values were calculated beforehand in the DFT code, with the same PAW files. A threshold shift is the vacuum step of a blank, which is the same stack with a layer of HfO₂, less this stack's.", "check_against_measurements": "This method missed its check: for six elements, differences between mean shifts were 0.32 V off, where 0.25 was allowed and predicting no change gives 0.44. That supports a large change's direction, and not its size. The other quantities are unchecked. Measured with Al alone, in other stacks: +40 mV for each 10¹⁴/cm² (Suarez-Segovia et al., IEEE Electron Device Letters), and +0.12 V for 0.56 nm of its oxide (Zheng et al., IEEE Transactions on Electron Devices, 2022). No measured shift was compared for Li.", "limits": "There is no silicon channel, gate metal or fixed charge, and the layer was put at the interface by hand. The potentials have no explicit long-range electrostatics. PET-MAD's energies favour large dipoles more than r²SCAN's do, so it probably exaggerates differences between layers. The slab's free faces can set its gap. The melt's height is fixed by an assumed volume for each oxide, which the added thickness mostly repeats.", "note": "This is one small glass. Its step scatters from glass to glass by 0.6 to 1.2 V, depending on the layer, so only the mean of many is a prediction. A state's shares are as the DFT code divides it among the atoms, and another division would give other shares.", "zero_of_the_shifts": "The blank only adds HfO₂ to HfO₂, which should shift nothing, yet its vacuum step lies 0.26 ± 0.05 V from that of the stack with no layer, for an unknown cause. So the zero of these shifts is unsure by about that much, and those from the blank were mostly more negative than the measured ones.", "threshold_shift_of_all_cells_V": {"mean": -0.633, "standard_error": 0.081, "cells": 126, "mean_from_the_stack_with_no_layer": -0.372}, "r2SCAN": {"vacuum_step_hafnia_less_silica_eV": -1.353, "slab_gap_eV": 4.088, "highest_filled_state_shares": {"Si": 0.04, "O": 0.93, "Hf": 0.0, "Li": 0.03, "Al": 0.0}, "lowest_empty_state_shares": {"Si": 0.0, "O": 0.39, "Hf": 0.61, "Li": 0.0, "Al": 0.0}, "threshold_shift_V": -0.668, "largest_force_left_eV_per_angstrom": 0.071, "dopants": {"Al": {"effective_coordination_number": 4.87, "oxygen_bond_angstrom": 1.875, "share_of_its_oxygens_on_Si": 0.3, "share_of_its_oxygens_on_Hf": 0.9}, "Li": {"effective_coordination_number": 3.12, "oxygen_bond_angstrom": 1.965, "share_of_its_oxygens_on_Si": 0.73, "share_of_its_oxygens_on_Hf": 0.47}}, "Si_O_Si_bridges": 40, "oxygens_on_one_Si": 16, "O_O_bonds": 0}, "structure_from_the_learned_potentials": {"cell_angstrom": [10.5, 10.5, 28.0], "elements": "Si O O Si O O Si O O O O O O O O O O O Si Si O Si O O O O Si Si O O Si O O Si Si O Si O Si Si O O O O Si Si O O O O O O O Si Si O O O Si Si Si O O Si O O O Si O O O Si O Hf Hf O Hf O O O Hf O O Hf O O O O O O Hf Hf Hf O O O O Hf O Hf Hf O O Hf Hf O O Hf O Hf Hf O Hf O Hf O Hf O O O O O Hf O O Hf O O O Hf O O O O O O O O O O O Hf O Hf O O O Li O Li Li O Li O Li Li Al Al", "tags": "11011001011100100110111101100100010001010000011110010010001101101000101011122212211221222112121122221112122112222112111122112212112121122122111211111111111111", "positions_angstrom": [[4.524, 8.199, 10.467], [3.68, 6.889, 9.844], [6.627, 9.704, 5.568], [8.218, 0.549, 14.069], [0.205, 5.432, 13.908], [6.718, 4.893, 7.762], [4.509, 2.993, 8.475], [5.866, 2.957, 9.336], [7.6, 8.615, 7.86], [9.975, 7.896, 13.077], [6.232, 4.304, 13.678], [5.99, 7.875, 14.962], [5.556, 5.339, 5.424], [1.045, 4.351, 6.085], [3.918, 9.633, 9.955], [8.348, 3.036, 8.425], [1.243, 9.675, 5.699], [7.69, 4.276, 10.47], [2.767, 3.328, 11.918], [0.204, 8.68, 6.475], [4.496, 8.297, 12.059], [6.72, 9.029, 15.827], [2.066, 7.966, 13.161], [8.718, 5.754, 12.24], [4.457, 6.346, 7.544], [6.991, 10.178, 14.725], [5.194, 5.126, 12.688], [7.862, 9.688, 6.644], [9.864, 2.401, 6.388], [10.109, 2.236, 12.03], [4.021, 10.445, 8.584], [7.293, 3.114, 5.977], [2.915, 6.08, 5.451], [10.119, 0.661, 11.898], [3.371, 5.82, 8.607], [4.822, 3.277, 6.895], [7.117, 3.914, 9.005], [8.79, 9.044, 9.993], [1.555, 5.878, 6.341], [7.634, 5.771, 11.081], [3.652, 4.265, 9.024], [3.831, 10.454, 5.464], [1.917, 5.953, 7.922], [3.85, 1.557, 8.674], [6.113, 4.17, 6.423], [0.79, 8.584, 12.414], [6.076, 8.33, 9.981], [1.573, 3.915, 11.079], [5.496, 9.321, 16.896], [1.891, 1.73, 6.317], [5.171, 9.845, 7.603], [10.455, 0.333, 10.269], [8.015, 0.734, 7.133], [0.844, 2.901, 6.821], [9.504, 6.392, 13.547], [9.223, 9.119, 5.967], [2.683, 10.059, 7.749], [0.941, 3.118, 8.435], [10.369, 9.28, 9.668], [7.556, 8.197, 9.398], [2.395, 0.167, 6.262], [4.073, 4.318, 11.924], [8.36, 6.52, 14.71], [8.362, 2.306, 6.954], [0.728, 8.397, 10.758], [4.749, 7.971, 5.545], [0.517, 7.113, 6.083], [4.431, 6.442, 5.93], [7.966, 6.67, 9.787], [0.293, 8.938, 8.082], [0.798, 10.24, 12.648], [5.069, 9.499, 6.004], [10.247, 7.406, 18.934], [6.366, 2.165, 18.44], [9.37, 0.216, 17.086], [3.742, 9.146, 20.756], [4.859, 7.398, 21.045], [6.224, 0.395, 22.517], [5.181, 7.223, 18.945], [3.74, 5.652, 20.757], [4.857, 0.397, 21.042], [7.967, 6.161, 17.538], [0.246, 0.336, 18.732], [7.523, 9.14, 22.146], [3.742, 2.149, 20.755], [10.357, 5.819, 16.891], [8.992, 5.644, 20.757], [6.268, 2.141, 20.559], [8.667, 0.391, 22.568], [2.228, 3.028, 13.485], [3.263, 1.303, 13.556], [2.274, 9.145, 22.15], [1.132, 5.577, 18.478], [3.418, 3.899, 22.569], [4.806, 2.128, 14.178], [5.136, 3.855, 18.921], [8.667, 3.889, 22.566], [4.857, 3.9, 21.043], [8.672, 7.393, 22.574], [7.519, 2.14, 22.143], [3.912, 8.162, 13.959], [3.019, 9.448, 17.655], [9.99, 2.33, 17.044], [2.271, 2.147, 22.145], [4.046, 7.658, 17.291], [0.975, 3.898, 22.519], [8.994, 9.14, 20.756], [6.509, 5.839, 15.113], [4.698, 6.151, 13.83], [10.111, 7.392, 21.048], [10.107, 3.892, 21.043], [1.022, 9.136, 20.566], [7.522, 5.642, 22.146], [2.449, 1.506, 17.077], [4.119, 0.528, 16.857], [3.423, 7.4, 22.576], [1.126, 2.362, 18.303], [3.695, 10.11, 14.749], [3.331, 1.793, 11.637], [10.469, 8.872, 16.957], [6.27, 9.139, 20.562], [6.23, 7.393, 22.519], [1.25, 8.947, 18.476], [5.681, 1.938, 16.53], [6.225, 3.896, 22.517], [2.271, 5.648, 22.149], [4.954, 0.668, 18.794], [1.018, 2.141, 20.561], [7.644, 3.785, 18.538], [8.974, 4.215, 17.149], [6.269, 5.643, 20.561], [9.409, 0.423, 15.137], [1.02, 5.641, 20.563], [2.209, 4.021, 18.109], [5.292, 5.934, 16.74], [3.418, 0.399, 22.567], [8.991, 2.14, 20.753], [2.385, 7.158, 18.388], [0.98, 7.392, 22.524], [0.976, 0.397, 22.518], [7.637, 2.047, 13.962], [6.254, 5.487, 18.484], [3.09, 7.305, 15.604], [10.108, 0.392, 21.044], [10.263, 4.014, 18.923], [7.766, 0.696, 18.121], [8.71, 0.108, 12.567], [6.464, 9.64, 18.678], [7.339, 4.024, 15.875], [0.511, 3.818, 12.871], [1.646, 6.335, 14.661], [6.126, 5.959, 11.631], [0.618, 2.369, 10.092], [8.043, 8.748, 16.747], [8.36, 2.935, 12.39], [1.161, 4.562, 9.431], [9.308, 7.381, 17.274], [6.305, 2.759, 14.896]]}, "structure_after_r2SCAN": {"cell_angstrom": [10.5, 10.5, 28.0], "elements": "Si O O Si O O Si O O O O O O O O O O O Si Si O Si O O O O Si Si O O Si O O Si Si O Si O Si Si O O O O Si Si O O O O O O O Si Si O O O Si Si Si O O Si O O O Si O O O Si O Hf Hf O Hf O O O Hf O O Hf O O O O O O Hf Hf Hf O O O O Hf O Hf Hf O O Hf Hf O O Hf O Hf Hf O Hf O Hf O Hf O O O O O Hf O O Hf O O O Hf O O O O O O O O O O O Hf O Hf O O O Li O Li Li O Li O Li Li Al Al", "tags": "11011001011100100110111101100100010001010000011110010010001101101000101011122212211221222112121122221112122112222112111122112212112121122122111211111111111111", "positions_angstrom": [[4.536, 8.199, 10.434], [3.674, 6.901, 9.831], [6.627, 9.704, 5.568], [8.193, 0.63, 13.889], [0.185, 5.499, 13.777], [6.718, 4.893, 7.762], [4.509, 2.993, 8.475], [5.866, 2.963, 9.341], [7.6, 8.615, 7.86], [9.988, 7.996, 13.042], [6.176, 4.341, 13.546], [6.021, 7.939, 14.811], [5.556, 5.339, 5.424], [1.045, 4.351, 6.085], [3.926, 9.638, 9.95], [8.348, 3.036, 8.425], [1.243, 9.675, 5.699], [7.706, 4.258, 10.482], [2.666, 3.419, 11.852], [0.204, 8.68, 6.475], [4.521, 8.317, 12.017], [6.755, 9.103, 15.661], [2.077, 8.009, 13.112], [8.655, 5.907, 12.176], [4.457, 6.346, 7.544], [6.99, 10.247, 14.551], [5.129, 5.171, 12.585], [7.862, 9.688, 6.644], [9.864, 2.401, 6.388], [10.1, 2.255, 11.91], [4.021, 10.445, 8.584], [7.293, 3.114, 5.977], [2.915, 6.08, 5.451], [10.124, 0.68, 11.802], [3.371, 5.82, 8.607], [4.822, 3.277, 6.895], [7.117, 3.914, 9.005], [8.816, 8.962, 10.008], [1.555, 5.878, 6.341], [7.594, 5.786, 11.016], [3.652, 4.265, 9.024], [3.831, 10.454, 5.464], [1.917, 5.953, 7.922], [3.85, 1.557, 8.674], [6.113, 4.17, 6.423], [0.816, 8.642, 12.371], [6.091, 8.33, 9.966], [1.476, 4.032, 11.026], [5.545, 9.417, 16.732], [1.891, 1.73, 6.317], [5.171, 9.845, 7.603], [10.446, 0.326, 10.19], [8.015, 0.734, 7.133], [0.844, 2.901, 6.821], [9.497, 6.49, 13.466], [9.223, 9.119, 5.967], [2.683, 10.059, 7.749], [0.941, 3.118, 8.435], [10.376, 9.263, 9.65], [7.563, 8.172, 9.38], [2.395, 0.167, 6.262], [3.974, 4.395, 11.854], [8.386, 6.622, 14.65], [8.362, 2.306, 6.954], [0.774, 8.418, 10.73], [4.749, 7.971, 5.545], [0.517, 7.113, 6.083], [4.431, 6.442, 5.93], [7.93, 6.614, 9.678], [0.293, 8.938, 8.082], [0.82, 10.302, 12.581], [5.069, 9.499, 6.004], [10.304, 7.535, 18.728], [6.42, 2.275, 18.249], [9.422, 0.345, 16.897], [3.82, 9.273, 20.562], [4.938, 7.525, 20.85], [6.303, 0.522, 22.323], [5.279, 7.344, 18.767], [3.819, 5.778, 20.562], [4.936, 0.524, 20.848], [8.054, 6.263, 17.39], [0.303, 0.466, 18.539], [7.601, 9.267, 21.951], [3.82, 2.276, 20.56], [10.439, 5.957, 16.678], [9.071, 5.771, 20.562], [6.347, 2.268, 20.364], [8.745, 0.518, 22.373], [2.147, 3.107, 13.419], [3.169, 1.377, 13.468], [2.353, 9.272, 21.955], [1.191, 5.704, 18.278], [3.496, 4.026, 22.374], [4.732, 2.182, 14.072], [5.209, 3.97, 18.733], [8.745, 4.016, 22.372], [4.935, 4.026, 20.848], [8.75, 7.52, 22.379], [7.598, 2.267, 21.949], [3.922, 8.228, 13.894], [3.076, 9.566, 17.489], [10.058, 2.453, 16.841], [2.35, 2.274, 21.95], [4.094, 7.763, 17.175], [1.054, 4.024, 22.324], [9.072, 9.267, 20.562], [6.514, 5.902, 14.956], [4.689, 6.209, 13.731], [10.189, 7.519, 20.854], [10.185, 4.019, 20.849], [1.101, 9.262, 20.371], [7.6, 5.768, 21.951], [2.491, 1.614, 16.86], [4.166, 0.63, 16.657], [3.502, 7.526, 22.381], [1.184, 2.492, 18.093], [3.695, 10.182, 14.644], [3.206, 1.879, 11.55], [10.525, 9.006, 16.752], [6.349, 9.266, 20.367], [6.308, 7.52, 22.324], [1.298, 9.079, 18.28], [5.748, 2.04, 16.344], [6.304, 4.022, 22.322], [2.35, 5.774, 21.954], [5.01, 0.784, 18.604], [1.097, 2.268, 20.366], [7.713, 3.876, 18.313], [9.042, 4.339, 16.933], [6.348, 5.769, 20.366], [9.395, 0.592, 14.952], [1.098, 5.768, 20.368], [2.255, 4.15, 17.882], [5.353, 6.017, 16.588], [3.496, 0.525, 22.373], [9.07, 2.267, 20.558], [2.446, 7.29, 18.275], [1.059, 7.519, 22.33], [1.054, 0.524, 22.324], [7.563, 2.099, 13.708], [6.343, 5.591, 18.312], [3.114, 7.352, 15.519], [10.186, 0.518, 20.849], [10.324, 4.149, 18.72], [7.825, 0.798, 17.936], [8.707, 0.115, 12.422], [6.526, 9.755, 18.485], [7.406, 4.099, 15.665], [0.426, 3.872, 12.798], [1.643, 6.388, 14.566], [6.06, 5.954, 11.491], [0.624, 2.406, 10.077], [8.093, 8.848, 16.561], [8.294, 2.914, 12.093], [1.024, 4.63, 9.369], [9.369, 7.498, 17.06], [6.288, 2.826, 14.709]]}, "run_times": ["melt and quench of 2 cells with the learned potential PET-MAD, 64 runs (158 atoms): 1,994 to 8,509 s each on 4 vCPUs (AMD EPYC, Intel Xeon).", "r²SCAN relaxation, 126 runs (158 atoms): 89 to 1,089 s each on 16 vCPUs (AMD EPYC, Intel Xeon).", "HSE06 single point, 4 runs (158 atoms): 384 to 628 s each on 16 vCPUs (AMD EPYC, Intel Xeon)."]}